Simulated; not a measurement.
{"material": "amorphous Ga₂Si₂O₇ on InGaAs₂", "family": "amorphous insulators on silicon, germanium and other cubic channels", "design": {"channel": "InGaAs2", "host": "Si", "guest": "Ga", "share": 0.5, "nitrogen": 0}, "what": "one cell of amorphous Ga₂Si₂O₇", "formula": "Ga22O77Si22", "method": "Quenched from the melt with the learned potential PET-MAD, which also gave the vibrations, and relaxed with its cell in r²SCAN (our DFT code). The gap with vibrations is from one snapshot, so its difference from the gap at rest is noisy. A gap is at Γ. It passes over one filled level for every 20 anions, and up to as many empty ones that are spread over fewer than ten atoms. The optical permittivity is from r²SCAN in VASP.", "check_against_measurements": {"summary": "This method failed its check, against internal photoemission from one group on 12 channels and photoemission from seven groups on silicon. Between channels, a change in the insulator's conduction edge over the channel's valence edge was 0.68 eV off (root mean square), where 0.5 was allowed and predicting no change gives 0.70. A change of insulator was 0.69 eV off for electrons, against 0.64, and 0.87 for holes, against 0.92. Without silica, both were about twice as far off as predicting no change. Against internal photoemission, the conduction edges of insulators other than silica lay 0.5 eV too low on silicon, on average, and 0.5 eV too high on germanium. Barriers for holes were 0.7 eV too high on average, and Al₂O₃'s and HfO₂'s on silicon 0.9 to 2.3 eV too high. Nine of the alloy channels weren't compared, SiGe among them. The channel's gap, which the barrier for electrons subtracts, is unchecked, as are the density, the permittivity and the bonds.", "properties": {}}, "caveats": ["By our own rule, a cell is partly crystallised if its cations' strongest Bragg peak is over half a perfect crystal's. Glassy ones have 0.15 to 0.4 of it, and some lie between.", "The hybrid's gaps of these glasses can miss those of real films by about 2 eV either way. Silica's is 9.9 eV against a measured 8.9 (Afanas'ev and Stesmans, 2000)."], "quench_ps": 14.1, "partly_crystallised": false, "density_g_cm3": 3.169, "optical_permittivity_zz": 2.48, "gap_ev": {"r2scan": 3.389, "hse06": 4.578, "dielectric_dependent_pbe0": 6.915, "dielectric_dependent_pbe0_with_vibrations": 6.556}, "cations": {"Ga": {"anions_around": 4.0, "median_bond_angstrom": 1.858}, "Si": {"anions_around": 4.0, "median_bond_angstrom": 1.616}}, "largest_force_left_ev_angstrom": 0.049, "structure_from_learned_potential": {"lattice_angstrom": [[12.178, 0.0, 0.0], [0.0, 12.178, 0.0], [0.0, 0.0, 12.178]], "sites_fractional": [["O", 0.9083, 0.4119, 0.7627], ["Ga", 0.6754, 0.5853, 0.876], ["O", 0.5489, 0.6851, 0.8594], ["O", 0.9736, 0.0837, 0.0535], ["Ga", 0.9889, 0.9498, 0.0064], ["O", 0.4499, 0.6922, 0.5701], ["Ga", 0.0876, 0.101, 0.7188], ["O", 0.7435, 0.0688, 0.9246], ["O", 0.8916, 0.7664, 0.5114], ["Ga", 0.4912, 0.8129, 0.3371], ["O", 0.6088, 0.4591, 0.9182], ["O", 0.3292, 0.5605, 0.9396], ["O", 0.4297, 0.9685, 0.1611], ["O", 0.2601, 0.642, 0.6487], ["O", 0.8067, 0.6016, 0.4067], ["O", 0.2275, 0.1395, 0.0411], ["O", 0.3814, 0.5308, 0.2443], ["O", 0.2742, 0.1185, 0.3541], ["Si", 0.2048, 0.0448, 0.9527], ["Si", 0.9146, 0.9296, 0.7363], ["O", 0.128, 0.0853, 0.8573], ["O", 0.8233, 0.7949, 0.3058], ["O", 0.0036, 0.6775, 0.3565], ["O", 0.6622, 0.2554, 0.2739], ["O", 0.3783, 0.0619, 0.5607], ["Ga", 0.7966, 0.1919, 0.2563], ["Si", 0.5519, 0.3506, 0.8702], ["O", 0.064, 0.2763, 0.0849], ["Ga", 0.394, 0.055, 0.4035], ["Ga", 0.7512, 0.9198, 0.2935], ["O", 0.0124, 0.3531, 0.5345], ["Si", 0.9036, 0.2815, 0.7978], ["O", 0.3879, 0.4789, 0.5869], ["Ga", 0.8143, 0.808, 0.9195], ["Si", 0.2197, 0.2354, 0.3248], ["O", 0.92, 0.9172, 0.8719], ["O", 0.78, 0.6696, 0.944], ["Si", 0.3478, 0.6058, 0.5584], ["O", 0.2087, 0.7971, 0.7955], ["Si", 0.1993, 0.7613, 0.6708], ["O", 0.5101, 0.0921, 0.322], ["O", 0.4322, 0.418, 0.0689], ["O", 0.4639, 0.8997, 0.7247], ["Si", 0.9474, 0.723, 0.6231], ["O", 0.9246, 0.5956, 0.6485], ["Si", 0.8811, 0.7125, 0.3904], ["O", 0.1041, 0.6988, 0.9833], ["Ga", 0.7799, 0.2979, 0.4849], ["O", 0.6814, 0.2139, 0.5463], ["Ga", 0.5774, 0.8003, 0.7637], ["Si", 0.7318, 0.5204, 0.4751], ["O", 0.1912, 0.168, 0.6286], ["O", 0.5957, 0.743, 0.4153], ["O", 0.6278, 0.5725, 0.5351], ["O", 0.8886, 0.8004, 0.7152], ["Si", 0.4794, 0.5085, 0.1562], ["Ga", 0.4566, 0.0309, 0.8099], ["O", 0.0895, 0.2215, 0.3311], ["O", 0.3799, 0.2751, 0.6041], ["O", 0.4968, 0.3453, 0.3891], ["O", 0.0451, 0.4635, 0.3221], ["O", 0.1432, 0.9299, 0.0024], ["O", 0.1852, 0.6239, 0.2575], ["Ga", 0.2075, 0.7917, 0.9416], ["Si", 0.1949, 0.2634, 0.0827], ["O", 0.5702, 0.3248, 0.7417], ["O", 0.2541, 0.3312, 0.4138], ["O", 0.2553, 0.8526, 0.5934], ["Si", 0.8424, 0.5002, 0.69], ["O", 0.8078, 0.006, 0.7162], ["O", 0.5249, 0.9992, 0.9418], ["Ga", 0.4132, 0.9289, 0.0215], ["Si", 0.7131, 0.0133, 0.8098], ["Ga", 0.3494, 0.3867, 0.7112], ["O", 0.3579, 0.7892, 0.9897], ["O", 0.9057, 0.8279, 0.0536], ["O", 0.8096, 0.049, 0.2964], ["O", 0.7363, 0.5506, 0.7449], ["O", 0.3075, 0.5997, 0.4333], ["O", 0.5822, 0.4551, 0.2208], ["O", 0.601, 0.9039, 0.2618], ["Ga", 0.9895, 0.7013, 0.0694], ["Si", 0.3108, 0.6282, 0.3012], ["O", 0.8516, 0.2429, 0.1291], ["Ga", 0.3823, 0.3651, 0.4737], ["Si", 0.3448, 0.4331, 0.9706], ["O", 0.6365, 0.7691, 0.6323], ["O", 0.8709, 0.2719, 0.3735], ["O", 0.4305, 0.9088, 0.4397], ["Si", 0.5813, 0.6974, 0.5371], ["O", 0.6904, 0.8786, 0.8397], ["O", 0.076, 0.7434, 0.6268], ["O", 0.799, 0.4444, 0.5686], ["O", 0.6082, 0.0765, 0.7511], ["O", 0.411, 0.3821, 0.8561], ["O", 0.6971, 0.4161, 0.4006], ["O", 0.2042, 0.3893, 0.7234], ["O", 0.5621, 0.2444, 0.9467], ["Ga", 0.0136, 0.3344, 0.3865], ["Ga", 0.1073, 0.322, 0.6375], ["Ga", 0.6203, 0.1177, 0.9949], ["Si", 0.057, 0.5836, 0.2759], ["O", 0.2413, 0.3557, 0.9955], ["O", 0.925, 0.2598, 0.9253], ["O", 0.5132, 0.6192, 0.0908], ["O", 0.9843, 0.5942, 0.1639], ["O", 0.625, 0.0791, 0.1358], ["O", 0.0089, 0.2316, 0.7263], ["O", 0.3741, 0.7429, 0.2798], ["Ga", 0.6593, 0.217, 0.6907], ["Ga", 0.3914, 0.9029, 0.587], ["O", 0.253, 0.2775, 0.2006], ["O", 0.3211, 0.9916, 0.9167], ["Ga", 0.4386, 0.6602, 0.9685], ["Si", 0.5397, 0.0214, 0.2163], ["Si", 0.6027, 0.3624, 0.3141], ["Si", 0.3253, 0.157, 0.6379], ["O", 0.3652, 0.1351, 0.7608], ["Si", 0.951, 0.2143, 0.0489], ["O", 0.0183, 0.9787, 0.6753], ["O", 0.7902, 0.2323, 0.7586]]}, "structure_after_r2scan": {"lattice_angstrom": [[11.918, -0.174, -0.17], [-0.174, 12.099, 0.146], [-0.17, 0.146, 12.302]], "sites_fractional": [["O", 0.9178, 0.4131, 0.7629], ["Ga", 0.6838, 0.58, 0.8822], ["O", 0.5574, 0.6817, 0.8658], ["O", 0.9781, 0.0784, 0.0568], ["Ga", 0.99, 0.9434, 0.0135], ["O", 0.4495, 0.6962, 0.563], ["Ga", 0.0923, 0.103, 0.7285], ["O", 0.7522, 0.0632, 0.9304], ["O", 0.8836, 0.7641, 0.5064], ["Ga", 0.496, 0.8163, 0.3449], ["O", 0.6171, 0.4494, 0.9188], ["O", 0.3292, 0.5539, 0.9325], ["O", 0.4254, 0.9716, 0.1552], ["O", 0.2543, 0.6445, 0.635], ["O", 0.7996, 0.5959, 0.4045], ["O", 0.2317, 0.1319, 0.0553], ["O", 0.3649, 0.5352, 0.2293], ["O", 0.27, 0.1184, 0.3621], ["Si", 0.2083, 0.046, 0.9592], ["Si", 0.919, 0.9281, 0.7409], ["O", 0.1333, 0.1018, 0.867], ["O", 0.8159, 0.7962, 0.3024], ["O", 0.9964, 0.6801, 0.3507], ["O", 0.6499, 0.2673, 0.256], ["O", 0.3849, 0.0677, 0.5584], ["Ga", 0.7831, 0.1992, 0.2522], ["Si", 0.5555, 0.3437, 0.8646], ["O", 0.0683, 0.2721, 0.0966], ["Ga", 0.3974, 0.0588, 0.4022], ["Ga", 0.7527, 0.9252, 0.2976], ["O", 0.9919, 0.3284, 0.521], ["Si", 0.9092, 0.2831, 0.8046], ["O", 0.3861, 0.4826, 0.5841], ["Ga", 0.8075, 0.8159, 0.9284], ["Si", 0.2178, 0.235, 0.327], ["O", 0.9271, 0.9101, 0.8742], ["O", 0.8005, 0.666, 0.9523], ["Si", 0.3438, 0.6082, 0.5498], ["O", 0.2151, 0.7838, 0.7942], ["Si", 0.2005, 0.7635, 0.6673], ["O", 0.5098, 0.0949, 0.3153], ["O", 0.438, 0.4185, 0.0688], ["O", 0.4673, 0.8984, 0.7268], ["Si", 0.9442, 0.7293, 0.6198], ["O", 0.9309, 0.6003, 0.6515], ["Si", 0.8732, 0.7107, 0.3871], ["O", 0.0697, 0.705, 0.9672], ["Ga", 0.83, 0.2955, 0.5028], ["O", 0.7202, 0.2114, 0.556], ["Ga", 0.5781, 0.7976, 0.7657], ["Si", 0.726, 0.5139, 0.4788], ["O", 0.1887, 0.1679, 0.6266], ["O", 0.6068, 0.7535, 0.4249], ["O", 0.6259, 0.5714, 0.5386], ["O", 0.8842, 0.8036, 0.7082], ["Si", 0.4747, 0.5132, 0.1576], ["Ga", 0.4595, 0.0289, 0.8124], ["O", 0.084, 0.2186, 0.3235], ["O", 0.3806, 0.2788, 0.605], ["O", 0.4844, 0.3307, 0.3859], ["O", 0.052, 0.4718, 0.3236], ["O", 0.1449, 0.9256, 0.9995], ["O", 0.1777, 0.6405, 0.2495], ["Ga", 0.1933, 0.7834, 0.9372], ["Si", 0.201, 0.2574, 0.0894], ["O", 0.572, 0.3247, 0.7365], ["O", 0.2438, 0.3303, 0.4188], ["O", 0.2586, 0.8618, 0.5975], ["Si", 0.8469, 0.504, 0.6944], ["O", 0.8163, 0.0125, 0.7231], ["O", 0.5314, 0.9889, 0.9427], ["Ga", 0.4128, 0.9223, 0.0204], ["Si", 0.7197, 0.0174, 0.8126], ["Ga", 0.3468, 0.3879, 0.7071], ["O", 0.3503, 0.7829, 0.9887], ["O", 0.8918, 0.8305, 0.0612], ["O", 0.8028, 0.0593, 0.309], ["O", 0.7438, 0.5531, 0.753], ["O", 0.3055, 0.5957, 0.4243], ["O", 0.5723, 0.4694, 0.2385], ["O", 0.5987, 0.9065, 0.2628], ["Ga", 0.9492, 0.6828, 0.0478], ["Si", 0.3062, 0.6324, 0.2938], ["O", 0.8467, 0.2338, 0.1224], ["Ga", 0.3792, 0.3691, 0.4737], ["Si", 0.3496, 0.4269, 0.9674], ["O", 0.6413, 0.764, 0.6415], ["O", 0.8616, 0.287, 0.3587], ["O", 0.4346, 0.9124, 0.4418], ["Si", 0.586, 0.6981, 0.5417], ["O", 0.6933, 0.8791, 0.8411], ["O", 0.0743, 0.7571, 0.6197], ["O", 0.801, 0.4474, 0.5761], ["O", 0.6121, 0.0785, 0.7527], ["O", 0.4123, 0.3788, 0.8525], ["O", 0.686, 0.4087, 0.4123], ["O", 0.1975, 0.3924, 0.7054], ["O", 0.5595, 0.2327, 0.9378], ["Ga", 0.0102, 0.3355, 0.364], ["Ga", 0.0985, 0.3137, 0.6271], ["Ga", 0.6276, 0.1126, 0.995], ["Si", 0.0492, 0.592, 0.2691], ["O", 0.246, 0.3446, 0.9945], ["O", 0.9421, 0.2612, 0.929], ["O", 0.5151, 0.6231, 0.0901], ["O", 0.9699, 0.5919, 0.1599], ["O", 0.6307, 0.0797, 0.1369], ["O", 0.0031, 0.2286, 0.7241], ["O", 0.3799, 0.7451, 0.2801], ["Ga", 0.667, 0.2217, 0.6888], ["Ga", 0.3989, 0.9082, 0.5869], ["O", 0.2609, 0.2784, 0.2067], ["O", 0.3239, 0.9965, 0.9183], ["Ga", 0.4372, 0.6596, 0.9667], ["Si", 0.538, 0.0232, 0.2135], ["Si", 0.5958, 0.3629, 0.3189], ["Si", 0.3269, 0.1567, 0.6344], ["O", 0.3658, 0.13, 0.7567], ["Si", 0.9537, 0.2088, 0.0529], ["O", 0.0287, 0.9764, 0.6854], ["O", 0.7855, 0.237, 0.7824]]}, "run_times": ["r²SCAN and HSE06 on the channel's crystal in our DFT code (8 atoms): 279 s on 16 vCPUs (AMD EPYC).", "melt, quench and vibrations of the glass with PET-MAD, 6 runs (121 atoms): 2,472 to 2,570 s each on 4 vCPUs (AMD EPYC).", "r²SCAN relaxation of the glass in our DFT code, 6 runs (121 atoms): 271 to 536 s each on 16 vCPUs (AMD EPYC, Intel Xeon).", "levels of the glass in our DFT code, once with HSE06 and twice with dielectric-dependent PBE0, 6 runs (121 atoms): 306 to 722 s each on 16 vCPUs (AMD EPYC).", "melt and quench of the insulator on the channel with PET-MAD, 10 runs (265 atoms): 557 to 1,673 s each on 16 vCPUs (AMD EPYC, Intel Xeon).", "r²SCAN relaxation of the stack in our DFT code, 10 runs (265 atoms): 270 to 821 s each on 16 vCPUs (AMD EPYC, Intel Xeon)."]}